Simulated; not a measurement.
{"formula": "PtAg4Zn5", "space_group": "P4/mmm", "property": "orbital make-up of the electronic states", "method": {"name": "r²SCAN, with Löwdin's projections of the states", "program": "our DFT code", "known_error": "In our tests on 61 crystals, our DFT code and VASP agreed within 0.05 eV on a centre and 1 point on a share nine times in ten, but another choice of orbitals often changes a share by 10 to 60% of itself, and typically moves a centre by 0.1 eV, or by 0.3 for an early metal's d and 0.7 for a metal's p."}, "notes": ["Our DFT code projects the states on free atoms' orbitals, made orthogonal by Löwdin's method, and our own script averages over energy, so counts and shares are approximate.", "A shell's centre is the mean energy of the middle 80% of its filled states, over all its element's atoms, and its marks are the means around their 10% and 90% points. Its count includes its share of the bonds, so a formally empty shell has one too.", "In our tests against measurement (in arXiv:1505.05245 and arXiv:2007.11150), r²SCAN put the d states of Zn and Cd 1.6 to 3.2 eV too high.", "Energies are from the Fermi level, and states are counted down to −12 eV, or −17 for Zn 3d. A shell may have gaps between its marks, so its centre is a mean and needn't be a level. Weight in a distant band can pull a mark far out, and the centre too.", "Densities of states are of both spins, and are converged to about 5%, except beside narrow peaks and in dips. Those at the Fermi level are averaged over about 0.1 eV, so beside a steep edge they take in its tail.", "These states are calculated without spin–orbit coupling, which would split Pt 5d."], "caution": "Some of these results are doubtful; see the notes after them.", "values": {"filled_shells": {"Pt 5d": {"electrons_per_atom": 9.3, "centre_eV": -3.76, "lower_mark_eV": -6.5, "upper_mark_eV": -2.1}, "Ag 4d": {"electrons_per_atom": 9.9, "centre_eV": -5.45, "lower_mark_eV": -7.0, "upper_mark_eV": -4.4}, "Zn 3d": {"electrons_per_atom": 10.0, "centre_eV": -7.84, "lower_mark_eV": -8.2, "upper_mark_eV": -7.0}}, "states_at_the_fermi_level_per_eV_per_atom": 0.26, "mean_states_per_eV_per_atom_in_ranges_from_the_fermi_level": {"−1.5 to 0 eV": 0.26, "−0.3 to 0 eV": 0.24, "0 to 0.3 eV": 0.27, "0 to 1.5 eV": 0.25}, "shares_at_the_fermi_level_percent": {"Pt 5d": 8, "Ag 4d": 6, "Zn 3d": 1, "the rest": 86}, "states_at_the_fermi_level_per_eV_per_atom_of_its_element": {"Pt 5d": 0.19, "Ag 4d": 0.038, "Zn 3d": 0.005}}, "structure": {"cell": {"a": 2.891, "c": 18.267}, "sites": [["Pt", "1a", 0, 0, 0], ["Ag", "2g", 0, 0, 0.1961], ["Ag", "2g", 0, 0, 0.3988], ["Zn", "1d", 0.5, 0.5, 0.5], ["Zn", "2h", 0.5, 0.5, 0.0923], ["Zn", "2h", 0.5, 0.5, 0.2977]], "relaxed_in": "r²SCAN", "starting_structure": "a calculated one from the Alexandria database"}, "ground_state": {"method": "r²SCAN", "program": "our DFT code", "energy_above_hull_meV_per_atom": 51, "magnetic_order": "none"}, "notes_on_the_results": {"notes": ["Within 1.5 eV of the Fermi level the density of states, per eV and atom and averaged over about 0.1 eV, is highest (0.30) at the lower end of that range. Within 1.5 eV of the Fermi level it is lowest (0.22) at +1.20 eV.", "The rest of the states lies in shells that aren't named, such as most elements' outer s, or in no orbital, as between the atoms. At the Fermi level it is so large that the named shells are a poor description. Most metals' empty p shells aren't projected on, so their neighbours' counts and shares take in part of that weight."]}, "run_times": {"this_property": ["Our DFT code, r²SCAN single point with density of states (10 atoms, 432 k-points, 2,116-point k-mesh for the density of states): 19 s on 16 vCPUs (AMD EPYC)."]}}